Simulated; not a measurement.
{"fragment": "O", "formula": "O", "face": "RuAl(110)", "about": "Part of a network of reactions for the thermal atomic layer deposition of RuAl on itself. The slab was cut from the crystal at rev-vdW-DF2's lattice (a = 2.993 Å), and is 6.3 Å thick, with its lowest 50% of atoms held and Al and Ru outermost. In rev-vdW-DF2 its surface energy is 42% above that of the lowest face that was tried, (100), at chemical potentials midway between those of the film's equilibria with its two neighbouring solids. In rev-vdW-DF2's tests of this slab with Cl, CO and an adatom, a finer k-mesh than the energies' moved an energy of adsorption by up to 0.007 eV (0.4%), a wider cell (where the site was the same) by 0.01 eV (0.6%), and more held layers by 0.05 eV (2.7%), where the percentages are of those energies' mean size. The clean slab has no moment in rev-vdW-DF2, but r²SCAN+rVV10 has a magnetic state that is 1 meV an atom lower, which isn't used.", "method": "Plane-wave PAW DFT. rev-vdW-DF2 made the structures and vibrations, from starts that learned potentials proposed, and r²SCAN+rVV10, optB88-vdW and RPBE are single points on those structures. optB88-vdW is close kin to rev-vdW-DF2, so their agreement shows little, and RPBE has no dispersion, so it binds large fragments too weakly. A star marks what is adsorbed. Each fragment is alone in its cell on a clean face, where a film that grows is crowded and rough. Energies are electronic, with no zero-point energy unless they say so. The slab is Al32Ru32, with its lowest 32 atoms held, in a cell of 1.01 nm² by 20 Å, with a dipole correction. Its k-mesh is 2×2 shifted for structures and 3×3 for energies, which are extrapolated from a Gaussian smearing of 0.2 eV. Each energy had a search for lower electronic states. rev-vdW-DF2's also tested for a magnet, and the other methods have spin only where it found one. Free molecules and solids were relaxed in rev-vdW-DF2 too, in cells and meshes of their own, and each method has one cutoff for them and the slab. Atoms count as bonded within 1.22 times the sum of their covalent radii plus 0.1 Å, and hollows of different stacking aren't told apart. Wavenumbers are with the slab held still, so by the reduced mass the stretch of a bond to one of its atoms is too low, by up to about half where that atom is much the lighter.", "search": "The learned potential PET-MAD relaxed 32 starts, which were made by docking it at random sites. Another learned potential relaxed 48 more starts. DFT relaxed 2 of the proposed structures.", "known_errors": ["Against 9 binding energies of H, O and small molecules on Ru, Rh and Ir, derived from measurements, the mean absolute error was 0.33 eV (29% of the mean size) in rev-vdW-DF2, 0.49 (43%) in r²SCAN+rVV10, 0.33 (29%) in optB88-vdW and 0.29 (25%) in RPBE. In rev-vdW-DF2, all of them were too strong. RPBE's error is mostly that of NH₃ and two alkanes, which it binds too weakly or not at all. In rev-vdW-DF2, 7 differences between them of over 0.2 eV (0.61 on average) were 25% off, and 100% had the right sign. So rev-vdW-DF2 missed our pass mark (0.2 eV and 25%, with differences under 50% off and 85% right in sign). Trends between faces are barely tested. No measured case had a halogen, a precursor or a large ligand, or was on Mo or a compound.", "A random 75 early fragments were searched again, about three times as hard and from another seed. In rev-vdW-DF2 that found a state over 0.1 eV lower (3% of a mean formation energy) in 6 of them, by at most 0.8 eV. The larger ones among them had had about 50 to 65 starts on PET-MAD, where later ones have 112."], "formation_energy_eV": {"reaction": "H2O(g) → O* + H2(g)", "rev-vdW-DF2": -0.77, "r²SCAN+rVV10": -0.86, "optB88-vdW": -0.87, "RPBE": -0.28, "range": "0.59 eV, 85% of their mean size (0.10 eV without RPBE)", "signs": "agree"}, "in_rev-vdW-DF2": {"bonded": "O to 1 Al and 2 Ru", "bonds_to_the_slab_Å": {"O1–Al(s)": [1.8], "O1–Ru(s)": [2.02, 2.02]}, "bader_charge_e": -1.18, "work_function_eV": {"clean": 4.91, "with_it": 5.04}, "d_band_centre_of_the_bonded_atoms_when_clean_eV": -0.83, "largest_move_of_a_slab_atom_Å": 0.23, "wavenumbers_cm-1": "372 421 487", "poses_and_their_eV_above_it_on_the_structures_mesh": [["O to 1 Al and 2 Ru", 0.0], ["O to 2 Al and 2 Ru", 0.09]], "structure_Å": "O1 0.00 0.00 1.06; Al(s) 1.21 -0.86 0.04; Ru(s) 0.12 1.73 0.01; Ru(s) -1.59 -0.69 0.01"}, "run_times": ["a search for a fragment's poses with the learned potential PET-MAD (65 atoms): 34 s on 16 vCPUs (AMD EPYC).", "relaxations with a learned potential, and not DFT (65 atoms): 4 s on one shared H100.", "rev-vdW-DF2 relaxation of a slab, 3 runs (64 to 65 atoms): 22 to 107 s each on 16 vCPUs (AMD EPYC, Intel Xeon).", "rev-vdW-DF2 single point on a slab, with a search for lower electronic states, 4 runs (64 to 65 atoms): 14 to 359 s each on 16 vCPUs (AMD EPYC, Intel Xeon).", "r²SCAN+rVV10 single point on a slab, with a search for lower electronic states, 2 runs (64 to 65 atoms): 65 to 145 s each on 16 vCPUs (AMD EPYC, Intel Xeon).", "optB88-vdW single point on a slab, with a search for lower electronic states, 2 runs (64 to 65 atoms): 49 to 55 s each on 16 vCPUs (AMD EPYC, Intel Xeon).", "RPBE single point on a slab, with a search for lower electronic states, 2 runs (64 to 65 atoms): 24 to 48 s each on 16 vCPUs (Intel Xeon).", "rev-vdW-DF2 force constants of an adsorbate by finite differences in the DFT code (65 atoms): 99 s on 16 vCPUs (Intel Xeon)."]}